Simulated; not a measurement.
{"fragment": "CH3CNC(CH2)CH2", "formula": "C5H7N", "face": "θ-CuAl₂(101)", "about": "Part of a network of reactions for the thermal atomic layer deposition of CuAl2 on itself. The slab was cut from the crystal at rev-vdW-DF2's lattice (a = 6.044, c = 4.870 Å), and is 6.3 Å thick, with its lowest 42% of atoms held and Al and Cu outermost. In rev-vdW-DF2 its surface energy is 20% above that of the lowest face that was tried, (001), at chemical potentials midway between those of the film's equilibria with its two neighbouring solids. In rev-vdW-DF2's tests of this slab with Cl, CO and an adatom, a finer k-mesh than the energies' moved an energy of adsorption by up to 0.03 eV (2.5%), a wider cell (where the site was the same) by 0.01 eV (1.1%), and more held layers by 0.11 eV (10.4%), where the percentages are of those energies' mean size. By rev-vdW-DF2's static energies this ending would take up more Al even at the film's Al-poor limit, so a lone fragment here binds to a face that would probably be partly covered. The film is taken to be this form of the crystal, though it may grow in another, or be amorphous.", "method": "Plane-wave PAW DFT. rev-vdW-DF2 made the structures and vibrations, from starts that learned potentials proposed, and r²SCAN+rVV10, optB88-vdW and RPBE are single points on those structures. optB88-vdW is close kin to rev-vdW-DF2, so their agreement shows little, and RPBE has no dispersion, so it binds large fragments too weakly. A star marks what is adsorbed. Each fragment is alone in its cell on a clean face, where a film that grows is crowded and rough. Energies are electronic, with no zero-point energy unless they say so. The slab is Al48Cu24, with its lowest 30 atoms held, in a cell of 1.41 nm² by 22.5 Å, with a dipole correction. Its k-mesh is 2×2 shifted for structures and 3×3 shifted for energies, which are extrapolated from a Gaussian smearing of 0.2 eV. Each energy had a search for lower electronic states. rev-vdW-DF2's also tested for a magnet, and the other methods have spin only where it found one. Free molecules and solids were relaxed in rev-vdW-DF2 too, in cells and meshes of their own, and each method has one cutoff for them and the slab. Atoms count as bonded within 1.22 times the sum of their covalent radii plus 0.1 Å, and hollows of different stacking aren't told apart. Wavenumbers are with the slab held still, so by the reduced mass the stretch of a bond to one of its atoms is too low, by up to about half where that atom is much the lighter.", "search": "The learned potential PET-MAD relaxed 112 starts, which were made by docking it at random sites. It then tried 96 changes to the lowest. Another learned potential relaxed 144 more starts. DFT relaxed 5 of the proposed structures.", "known_errors": ["Against 9 binding energies of H, O and small molecules on Ru, Rh and Ir, derived from measurements, the mean absolute error was 0.33 eV (29% of the mean size) in rev-vdW-DF2, 0.49 (43%) in r²SCAN+rVV10, 0.33 (29%) in optB88-vdW and 0.29 (25%) in RPBE. In rev-vdW-DF2, all of them were too strong. RPBE's error is mostly that of NH₃ and two alkanes, which it binds too weakly or not at all. In rev-vdW-DF2, 7 differences between them of over 0.2 eV (0.61 on average) were 25% off, and 100% had the right sign. So rev-vdW-DF2 missed our pass mark (0.2 eV and 25%, with differences under 50% off and 85% right in sign). Trends between faces are barely tested. No measured case had a halogen, a precursor or a large ligand, or was on Mo or a compound.", "A random 75 early fragments were searched again, about three times as hard and from another seed. In rev-vdW-DF2 that found a state over 0.1 eV lower (3% of a mean formation energy) in 6 of them, by at most 0.8 eV. The larger ones among them had had about 50 to 65 starts on PET-MAD, where later ones have 112."], "first_starts_that_became_something_else_on_PET-MAD": {"CH2CCH2* + CH3CN*": 1}, "formation_energy_eV": {"reaction": "5 CH4(g) + NH3(g) → CH3CNC(CH2)CH2* + 8 H2(g)", "rev-vdW-DF2": 5.32, "r²SCAN+rVV10": 5.8, "optB88-vdW": 5.16, "RPBE": 7.17, "range": "2.01 eV, 34% of their mean size (0.64 eV without RPBE)", "signs": "agree"}, "in_rev-vdW-DF2": {"bonded": "C to 1 Al; N to 1 Al and 1 Cu; C to 1 Al and 1 Cu", "bonds_to_the_slab_Å": {"C1–Al(s)": [2.04], "N8–Al(s)": [2.0], "N8–Cu(s)": [2.19], "C9–Al(s)": [2.03], "C9–Cu(s)": [2.21]}, "own_bonds_Å": {"C1–C4": 1.49, "C4–C5": 1.34, "C4–N8": 1.46, "N8–C9": 1.35, "C9–C10": 1.5}, "bader_charge_e": -1.71, "bader_charges_e": {"C1": -0.58, "C4": 0.23, "C5": -0.05, "N8": -1.34, "C9": -0.16, "C10": 0.01}, "work_function_eV": {"clean": 4.6, "with_it": 4.07}, "d_band_centre_of_the_bonded_atoms_when_clean_eV": -3.3, "largest_move_of_a_slab_atom_Å": 0.25, "poses_and_their_eV_above_it_on_the_structures_mesh": [["C to 1 Al; N to 1 Al and 1 Cu; C to 1 Al and 1 Cu", 0.0], ["C to 1 Al; N to 1 Al and 1 Cu; C to 1 Al and 1 Cu", 0.15], ["C to 1 Al (×2); N to 1 Al; C to 1 Al and 1 Cu", 0.18], ["C to 1 Cu; C to 1 Al; N to 1 Al; C to 1 Al and 1 Cu", 0.24], ["C to 1 Al (×2); N to 1 Al; C to 1 Al and 1 Cu", 0.28]], "structure_Å": "C1 0.00 0.00 1.84; H2 0.82 -0.49 2.39; H3 -0.95 -0.38 2.26; C4 0.09 1.48 1.97; C5 0.96 2.16 2.73; H6 1.00 3.25 2.72; H7 1.65 1.63 3.39; N8 -0.75 2.25 1.06; C9 -2.06 2.52 1.31; C10 -2.66 2.15 2.63; H11 -2.26 1.21 3.05; H12 -2.45 2.95 3.36; H13 -3.76 2.07 2.55; Al(s) -0.14 -0.61 -0.10; Al(s) 0.18 2.91 -0.58; Cu(s) -1.94 1.16 -0.42; Al(s) -3.06 3.57 -0.10"}, "run_times": ["a search for a fragment's poses with the learned potential PET-MAD (85 atoms): 792 s on 16 vCPUs (AMD EPYC).", "relaxations with a learned potential, and not DFT (85 atoms): 23 s on one shared H100.", "rev-vdW-DF2 relaxation of a slab, 6 runs (72 to 85 atoms): 53 to 206 s each on 16 vCPUs (AMD EPYC, Intel Xeon).", "rev-vdW-DF2 single point on a slab, with a search for lower electronic states, 3 runs (72 to 85 atoms): 18 to 296 s each on 16 vCPUs (AMD EPYC, Intel Xeon).", "r²SCAN+rVV10 single point on a slab, with a search for lower electronic states, 2 runs (72 to 85 atoms): 152 to 351 s each on 16 vCPUs (Intel Xeon).", "optB88-vdW single point on a slab, with a search for lower electronic states, 2 runs (72 to 85 atoms): 28 to 135 s each on 16 vCPUs (AMD EPYC, Intel Xeon).", "RPBE single point on a slab, with a search for lower electronic states, 2 runs (72 to 85 atoms): 21 to 53 s each on 16 vCPUs (AMD EPYC).", "rev-vdW-DF2 force constants of an adsorbate by finite differences in the DFT code, 3 runs (85 atoms): 258 to 370 s each on 16 vCPUs (AMD EPYC)."]}